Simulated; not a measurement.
{"material": "amorphous Ge₁₃Te₈₇", "family": "selector and phase-change alloys", "design": {"base": "Te", "second": "Ge", "second_percent": 13, "third": null, "third_percent": 0, "fourth": null, "fourth_percent": 0}, "nominal_atomic_percent": {"Ge": 13.0, "Te": 87.0}, "method": "A learned potential (a NEP) cooled 6 melts of about 100 atoms (starting temperature 1200 K) at 0.7 K/ps, under 0.3 GPa, and another, PET-MAD, annealed them. r²SCAN+rVV10 then relaxed each glass's atoms and volume at 0 K. The melts were cooled under a load, which was chosen to bring six trial glasses near their measured densities. So fast a quench leaves more disorder than a real glass has, and the composition may really crystallise or unmix. The cells were relaxed in r²SCAN+rVV10 at one k-point, without spin, first by VASP and then more tightly by our DFT code, which moved a cell's atoms by up to 0.89 Å. The density, the neighbours, the spectrum and HSE06's levels are our DFT code's, of the cells as it left them. The moduli, the formation energy and any dielectric constant are VASP's, of the cells as VASP had left them. A cell counts as relaxed if no force is over 0.15 eV/Å. A learned potential proposes how the ions follow a strain or a field, and directions in which it slides are pinned. That can leave one cell's modulus a fifth too high. The moduli are Voigt's averages, an upper bound. Neighbours are counted within 0.4 Å of the sum of their covalent radii but not across four-membered rings, and their means are over the atoms. The mean bond length averages each kind of bond's median. The formation energy is from the elements' crystals and molecules, whose runs had their own cutoff and k-meshes, with no correction. The electrons' responses are plain r²SCAN's. The spectrum is our DFT code's, of independent electrons on a 2×2×2 mesh, with the empty bands raised by HSE06's shift. Tauc's line is fitted where α is 100,000 to 400,000 per cm. The index is at 1550 nm, from that spectrum alone. The index leaves out the defects' absorption, below the Tauc gap or under 0.25 eV in r²SCAN. A nearly gapless cell's index can be a fifth from the others'. The gap between a cell's HSE06 levels is left out where its gap at Γ in r²SCAN+rVV10 is under 0.25 eV, as such a cell may have a lower state with spin. In plain r²SCAN the mean gap of the cells whose HSE06 gaps are given is 0.37 eV at Γ, but 0.23 eV on the spectrum's mesh, so a gap at Γ can overstate a cell's band gap.", "check_against_measurements": {"summary": "Against measurements on chalcogenide films and glasses, this method's mean error, and its root-mean-square error in a change, were: density 3% low and 4% (32 cases, and 1 with no value); Young's modulus 14% low and 20% (32 cases); index 7% high and 11% (18 cases); dielectric constant κ 4% high and 24% (8 cases, and 2 with no value); Tauc gap 22% low and 29% (27 cases). Over amorphous materials of all sorts, they were 1% high and 2% for 50 bond lengths, and 1% high and 13% for 53 coordination numbers. Between like materials the Tauc gap did no better than predicting no change. There were too few cases to judge dielectric constant κ. No formation energy or thermal conductivity was compared. The check didn't have our DFT code's relaxation, spectra and levels, so the errors with those are untested.", "properties": {"density": {"bar": "met", "least_change_taken_as_resolved": "10%"}, "Young's modulus": {"bar": "missed, with an error in a change of 20%, against a bar of 13% and 44% for predicting no change", "least_change_taken_as_resolved": "22%"}, "refractive index": {"bar": "missed, with an error in a change of 11%, against a bar of 3.5% and 22% for predicting no change", "least_change_taken_as_resolved": "13%"}, "mean bond length": {"bar": "missed, with an error in a change of 2.7% among films, against a bar of 2% and 22% for predicting no change", "least_change_taken_as_resolved": "4%"}, "mean coordination number": {"bar": "missed, with an error in a change of 13% (15% among films), against a bar of 10% and 69% for predicting no change", "least_change_taken_as_resolved": "17%"}}, "failed": {"Tauc gap, between like materials": "an error in a change of 29%, against a bar of 9% and 24% for predicting no change"}}, "density_g_per_cm3": {"mean": 5.572, "standard_error": 0.01, "cells": 6}, "youngs_modulus_gpa": null, "refractive_index": {"mean": 4.68, "standard_error": 0.07, "cells": 6}, "static_dielectric_constant": {"mean": 31.631, "standard_error": 1.688, "cells": 2}, "tauc_gap_ev": {"mean": 0.593, "standard_error": 0.041, "cells": 6}, "mean_coordination": {"mean": 2.413, "standard_error": 0.037, "cells": 6}, "mean_bond_length_angstrom": {"mean": 2.748, "standard_error": 0.007, "cells": 6}, "formation_energy_ev_per_atom": {"mean": 0.096, "standard_error": 0.002, "cells": 6}, "reuss_lower_bound_on_youngs_modulus_gpa": null, "neighbours": {"Ge": {"Ge": {"number": 0.051, "median_distance_angstrom": 2.521}, "Te": {"number": 3.769, "median_distance_angstrom": 2.633}}, "Te": {"Ge": {"number": 0.563, "median_distance_angstrom": 2.633}, "Te": {"number": 1.64, "median_distance_angstrom": 2.829}}}, "spectrum": {"note": "Near and below the gap it includes the defect states that so fast a quench leaves. There one cell's transition can dominate, and so coarse a mesh can exaggerate it. Points that those lowest transitions dominate are left out.", "photon_energy_ev": [0.1, 1.1, 1.6, 2.1, 2.6, 3.1, 3.6], "epsilon_2": [0.0, 9.174, 15.862, 19.445, 18.627, 15.113, 11.314]}, "each_cells_hse06_gap_between_levels_at_gamma_ev": [0.759, 0.616, 0.419, 0.688, 0.413, null], "hse06_shift_of_the_spectrum_ev": 0.29, "each_cells_refractive_index": [4.886, 4.595, 4.81, 4.569, 4.43, 4.808], "notes_on_the_results": {"why_null": "Values of youngs_modulus_gpa and reuss_lower_bound_on_youngs_modulus_gpa that aren't known to be sound are left out.", "remarks": ["Cell 2 gave no response to a field. As VASP had left it, its ε∞ was very uneven or far too large, as a level in the gap can make it, and is left out.", "Cell 3 gave no response to a field. As VASP had left it, its gap in r²SCAN is under 0.25 eV, which is too narrow for a finite field.", "HSE06's highest filled and lowest empty levels at Γ may be a defect's.", "HSE06's shift is how much further apart it puts the six levels on each side of the gap, on average, than r²SCAN does.", "Tauc's line is fitted to the cells' mean r²SCAN spectrum of independent electrons, raised by HSE06's shift, where α is 100,000 to 400,000 cm⁻¹.", "The cells that have a spectrum have a mean density of 5.572 g/cm³.", "These cells' mean spectrum absorbs at the index's wavelength (α is about 50,000 cm⁻¹), so that figure is the real part."]}, "run_times": ["melt and quench on a learned NEP in LAMMPS, and an anneal on PET-MAD-S 1.6, 6 runs (100 atoms): 631 to 762 s each on 4 vCPUs (AMD EPYC, Intel Xeon).", "r²SCAN+rVV10 relaxation in our DFT code, 6 runs (100 atoms): 152 to 336 s each on 8 vCPUs (Intel Xeon).", "r²SCAN optical spectrum and HSE06 levels in our DFT code, 6 runs (100 atoms): 133 to 472 s each on 16 vCPUs (AMD EPYC, Intel Xeon)."]}